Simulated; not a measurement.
{"formula": "CdIn4P4Se", "space_group": "R3m", "property": "point defect", "of": {"defect": "Y on Cd's site"}, "method": {"name": "r²SCAN+rVV10 supercell at one k-point, searched from several starting structures in PBEsol, corrected for its size, and set against HSE06's band edges", "program": "VASP 6.6.1, with our DFT code for the band edges and the permittivity, and pydefect 0.10.1 for the correction"}, "notes": ["Charges from +1 to −1 were calculated, in a supercell of 70 atoms whose images lie 11.1 Å apart. There, at one mean-value k-point, away from Γ, VASP relaxed eleven defect structures with PBEsol, and then, with r²SCAN+rVV10, the best at each charge that the defect held. A relaxation stops, often at its first step in the second functional, once it is predicted to gain under 4 meV more in the first or 8 meV in the second, and that gain is counted. One that runs out of steps may have up to 50 meV left. The size correction (after Kumagai and Oba) uses a static permittivity of 12.1 to 12.2 by axis.", "Only the nearest neighbours are listed, so longer bonds may be left out."], "caution": "Some of these results are doubtful; see the notes after them.", "structure": {"cell": {"a": 4.178, "c": 51.618}, "sites": [["Cd", "3a", 0, 0, 0], ["In", "3a", 0, 0, 0.1957], ["In", "3a", 0, 0, 0.3977], ["In", "3a", 0, 0, 0.5945], ["In", "3a", 0, 0, 0.7967], ["P", "3a", 0, 0, 0.0484], ["P", "3a", 0, 0, 0.2455], ["P", "3a", 0, 0, 0.4475], ["P", "3a", 0, 0, 0.8464], ["Se", "3a", 0, 0, 0.645]], "relaxed_in": "r²SCAN+rVV10", "starting_structure": "a calculated one, made by putting other elements into a structure from the Materials Project or the Crystallography Open Database and relaxing it with the learned potential PET-OMat"}, "values": {"host_band_gap_eV": 1.25, "stable_charges": [1, 0], "transition_levels": [{"charges": "+1/0", "above_valence_band_eV": 1.24, "below_conduction_band_eV": 0.01, "kind": "shallow donor"}], "formation_energy_with_fermi_level_at_valence_band_top_eV": {"+1": 0.36, "0": 1.6}, "formation_energy_with_fermi_level_in_mid_gap_eV": 0.98, "growth_for_these_energies": {"favours_the_defect": "most", "chemical_potentials_from_elements_at_0_K_eV": {"Y": -3.3, "Cd": 0.0}, "in_equilibrium_with": ["the phases into which the crystal would decompose, in its place", "elemental Cd", "solid CdSe from the Materials Project", "solid Y₂Se₃ from the Materials Project"]}}, "ground_state": {"method": "r²SCAN+rVV10", "program": "our DFT code", "energy_above_hull_meV_per_atom": 11, "magnetic_order": "none"}, "notes_on_the_results": {"notes": ["Aligned by the mean electrostatic potential, HSE06's valence-band top lies 0.22 eV below r²SCAN+rVV10's, and its conduction-band bottom 0.13 eV above r²SCAN+rVV10's, whose gap is 0.89 eV with the supercell's settings. Unless it is said below, a deep level stays put while those edges move, so its depth changes by that edge's shift.", "The level (+1/0) is shallow: no deeper state of its electron was found by a search that began in PBEsol, and a hydrogen-like model with a calculated band mass of 0.098 free-electron masses binds it by under 0.01 eV.", "At a charge of +1, it has 1 P at 2.67 Å and 3 Se at 2.72 Å, where Cd had 1 P at 2.50 Å and 3 Se at 2.66 Å.", "These energies put the crystal 11 meV per atom above its competing phases of other formulas, which is within the functional's error, so it is taken as level with them, which narrows the chemical potentials' range or fixes them.", "At a charge of −1 the extra electrons spread widely from each of the search's usual starting structures that settled in PBEsol, whose conduction band lies too low. So four distorted starting structures were relaxed again at a k-point where that band lies 0.33 eV higher. The lowest structure that kept those electrons localised was relaxed in r²SCAN+rVV10 at the usual k-point, and kept them there too.", "With the Fermi level at the valence-band top, the formation energy is 4.44 eV at a charge of −1. By these runs that charge is never stable, and in a larger cell the defect may not keep it.", "The remaining notes are on the crystal's structure and ground state.", "At its size, the gap in r²SCAN+rVV10 is typically 20 to 40% too narrow, by our tests, and can be under half the real one."], "on_the_method": {"known_error": "Twenty donors' levels were 0.15 eV from measured ones on average, but the seven deeper than 0.1 eV were 0.4 off and the worst 1.4; formation energies were 0.5 eV off for Schottky and Frenkel pairs, nearly all in halides, and a like calculation of neutral oxygen vacancies was 0.8 eV off."}}, "run_times": {"this_property": ["Our DFT code, r²SCAN single point, 2 runs (10 atoms): 10 s (49 k-points) and 15 s (196 k-points) on 4 vCPUs.", "Our DFT code, r²SCAN single point with band energies, 2 runs (10 atoms, 121 k-points): 14 s (bands at 3 k-points) and 24 s (bands at 72 k-points) on 4 vCPUs (AMD EPYC).", "Our DFT code, HSE06 single point with band energies (10 atoms, 100 k-points, bands at 1 k-point): 2.1 min on 16 vCPUs (AMD EPYC).", "Our DFT code, r²SCAN single point with band energies (10 atoms, 100 k-points, bands at 4 k-points): 13 s on 4 vCPUs (AMD EPYC).", "Our DFT code, r²SCAN DFPT Γ-point phonons, permittivity and Born charges with their ground state (10 atoms, 121 k-points, 484-point k-mesh for the density and further k-points of its own for the field's response): 2.1 min on 16 vCPUs (AMD EPYC).", "pydefect, finite-size charge corrections, 12 runs: 2 to 3 s each on 4 vCPUs (AMD EPYC), summing to 29 s.", "Its runs, timed or not, include those on the perfect crystal, and any on an element, but not those behind its hull of competing phases."]}}